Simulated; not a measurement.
{"formula": "Li2SrSiO4", "space_group": "I-42m", "property": "spin–orbit splittings at the band edges", "method": {"name": "r²SCAN with spin–orbit coupling", "program": "dft", "known_error": "In our tests on 11 semiconductors with no atom heavier than tellurium, r²SCAN's split-off energies were typically 5% under the measured ones (in Carrier and Wei, arXiv:cond-mat/0403409), while its gaps are usually too narrow, and its spin splittings have had only one test against measurement (Sakano et al., arXiv:1205.3005)."}, "notes": ["The bands, and so the gap, were made self-consistent with spin–orbit coupling, with no atom moved.", "Coordinates of k are in the reciprocal axes of the conventional cell.", "The remaining notes are on the crystal's structure and ground state.", "The gap in r²SCAN is typically 20 to 30% too narrow, by our tests."], "structure": {"cell": {"a": 5.165, "c": 6.665}, "sites": [["Li", "4d", 0, 0.5, 0.25], ["Sr", "2a", 0, 0, 0], ["Si", "2b", 0, 0, 0.5], ["O", "8i", 0.1833, 0.1833, 0.3571]], "relaxed_in": "r²SCAN", "starting_structure": "a calculated one from the Alexandria database"}, "values": {"r²SCAN_gap_without_the_coupling_eV": 5.93, "r²SCAN_gap_with_the_coupling_eV": 5.93, "valence_top_at": "zone-boundary point k = (0, 0, 1)", "conduction_bottom_at": "Γ", "valence_spin_splitting_meV": 0, "valence_spin_splitting_coefficient_α_eV_Å": "under 0.05", "conduction_spin_splitting_meV": 0, "conduction_spin_splitting_coefficient_α_eV_Å": "under 0.05"}, "ground_state": {"method": "r²SCAN", "program": "dft", "energy_above_hull_meV_per_atom": 10, "magnetic_order": "none"}, "notes_on_the_results": {"notes": ["Without the coupling, the valence edge at the zone-boundary point k = (0, 0, 1) has three levels within 183 meV. With it, the second pair of levels there lies 180 meV lower than the first, and the third 186 meV lower. The closest fit to one threefold level has a split-off energy of 8.7 meV. That doesn't count as a value, since unrelated levels can fit so small an energy by chance.", "Without the coupling, the conduction edge isn't a threefold level that lies clear of the other bands, so it gets no split-off energy.", "Spins at the valence edge: the band's two branches lie within 1 meV of each other. Near the zone-boundary point k = (0, 0, 1) they have no splitting that is linear in k, or one with a coefficient under 0.05 eV Å. The fit gives about 0.026, which is too small to be resolved here.", "Spins at the conduction edge: the band's two branches lie within 1 meV of each other. Near Γ they have no splitting that is linear in k, or one with a coefficient under 0.05 eV Å.", "The remaining notes are on the crystal's structure and ground state.", "The crystal lies 10 meV per atom above another structure of this formula, one from the Materials Project in space group P3_121."]}, "run_times": {"this_property": ["r²SCAN+SOC single point with band energies (8 atoms, 5×5×5 k-mesh, with a search for the band edges over many further k-points): 14 s on 16 vCPUs (Intel Xeon)."]}}